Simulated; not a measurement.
{"formula": "Ge2As2Se5", "space_group": "P-3m1", "property": "point defect", "of": {"defect": "Se vacancy", "site": ["Se", "2d", "1/3", "2/3", 0.408]}, "method": {"name": "HSE06 supercell at one k-point, with the atoms held where r²SCAN+rVV10 left them after a search in PBEsol, and corrected for its size", "program": "VASP 6.6.1, with our DFT code for the band gap and the permittivities, our DFT code for the step to the valence-band top, and pydefect 0.10.1 for the correction", "known_error": "Seven anion vacancies' levels were 0.5 eV from measured ones on average. Any check of this hybrid's levels against measurement, here or in the notes, used r²SCAN's step from the supercell's highest filled level to the valence-band top. None was repeated with the hybrid's own step, which is used here. That step is calculated in our DFT code, and is taken to be the same in VASP."}, "caution": "Some of these results are doubtful; see the notes after them.", "values": {"host_band_gap_eV": 0.74, "stable_charges": [2, 0], "further_charges_may_be_stable": true, "transition_levels": [{"charges": "+2/0", "above_valence_band_eV": 0.26, "below_conduction_band_eV": 0.48}]}, "structure": {"cell": {"a": 3.849, "c": 15.819}, "sites": [["Ge", "2d", "1/3", "2/3", 0.1059], ["As", "2c", 0, 0, 0.3195], ["Se", "1a", 0, 0, 0], ["Se", "2d", "1/3", "2/3", 0.408], ["Se", "2d", "1/3", "2/3", 0.7919]], "relaxed_in": "r²SCAN+rVV10", "starting_structure": "a calculated one from the Alexandria database"}, "ground_state": {"method": "r²SCAN+rVV10", "program": "our DFT code", "energy_above_hull_meV_per_atom": 98, "magnetic_order": "none"}, "notes_on_the_results": {"notes": ["By its imaginary polar vibration the perfect crystal would distort at 0 K, and these numbers are for the undistorted form.", "Charges from +2 to 0 were calculated, in a supercell of 63 atoms whose images lie 10.2 Å apart. There, at one mean-value k-point, away from Γ, VASP relaxed nine defect structures with PBEsol, and then, with r²SCAN+rVV10, the best at each charge that the defect held. A relaxation stops, often at its first step in the second functional, once it is predicted to gain under 4 meV more in the first or 8 meV in the second, and that gain is counted. One that runs out of steps may have up to 50 meV left. The size correction (after Kumagai and Oba) uses a static permittivity taken as 37 to over 200 by axis. In our DFT code's perturbation theory with r²SCAN a polar vibration is imaginary, at 81i cm⁻¹, so the crystal has no static permittivity of its own, and that vibration is taken as real and very soft. Of three sites it is on the one that is lowest at a charge of +2, by 0.19 and 0.29 eV in PBEsol. Its other charges were started only there, and on another site its levels may differ.", "VASP then ran HSE06 on three of the defect's structures and on the perfect cell, with the atoms held. Those are the states that were stable in r²SCAN or might become so, and the hybrid hasn't tested any other charge. The valence-band top is the perfect cell's highest level, moved by HSE06's own step from its k-point to the true top, and the gap of 0.7 eV is HSE06's by our DFT code. The step from the perfect cell's highest filled level to the valence-band top is 0.22 eV, by two HSE06 runs in our DFT code on r²SCAN+rVV10's structures: the perfect supercell at its one k-point, and the crystal's own cell on a k-mesh. Having only one k-point shifts that level, usually downwards through the exact exchange, and counting the step from it cancels that error.", "As the Fermi level rises through the gap, the defect's charge goes from +2 to 0. (+2/0) lies 0.26 eV above the valence-band top and 0.48 eV below the conduction-band bottom. It takes more than one electron at once (negative U), and there the charge +1 lies 0.42 eV higher. No negative state was found to be stable in the gap.", "Counting from the valence-band top, the study from r²SCAN+rVV10's energies, in the same gap, has (+2/0) at 0.21 eV.", "At a charge of +2, its 3 nearest As (at first 2.63 Å away) move about 0.2 Å outwards. At a charge of 0, its 3 nearest As (at first 2.63 Å away) move by up to 0.1 Å outwards and 0.5 Å inwards.", "No run was made at a negative charge, since the search stops where PBEsol shows no level of the defect's own for more electrons, so such a state isn't ruled out. That near the valence-band top, and at so high a charge, (+2/0) may not lie in the gap at all, given the error of the correction for the cell's size.", "The remaining notes are on the crystal's structure and ground state.", "At its size, the gap in r²SCAN+rVV10 is typically 20 to 40% too narrow, by our tests, and can be under half the real one."]}, "run_times": {"this_property": ["Our DFT code, r²SCAN single point, 2 runs (9 atoms): 6 s (72 k-points) and 9 s (225 k-points) on 4 vCPUs (AMD EPYC).", "Our DFT code, r²SCAN single point with band energies, 4 runs (9 atoms, 144 k-points): from 9 s (bands at 30 k-points) to 15 s (bands at 97 k-points) on 4 vCPUs (AMD EPYC), summing to 47 s.", "Our DFT code, HSE06 single point with band energies (9 atoms, 98 k-points, bands at 6 k-points): 1.8 min on 16 vCPUs (AMD EPYC).", "Our DFT code, r²SCAN single point with band energies (9 atoms, 144 k-points, bands at 4 k-points): 8 s on 4 vCPUs (AMD EPYC).", "Our DFT code, r²SCAN DFPT Γ-point phonons, permittivity and Born charges with their ground state (9 atoms, 225 k-points, 900-point k-mesh for the density and further k-points of its own for the field's response): 2.1 min on 16 vCPUs (AMD EPYC).", "pydefect, finite-size charge corrections, 10 runs: 3 to 4 s each on 4 vCPUs (AMD EPYC), summing to 35 s.", "Our DFT code, HSE06 single point of the perfect supercell for the step to the valence-band top (63 atoms, 1 k-point): 17 s on 16 vCPUs (Intel Xeon).", "Our DFT code, HSE06 single point with band edges for the step to the valence-band top (9 atoms, 128 k-points): 10 s on 16 vCPUs (Intel Xeon).", "Its runs, timed or not, include those on the perfect crystal, and the semilocal search for the defect's structures."]}}